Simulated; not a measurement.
{"formula": "NaLi2TaSe4", "space_group": "P-42m", "property": "refractive index and optical absorption", "method": {"name": "r²SCAN+rVV10 by independent particles, moved to HSE06's gap, without excitons, local fields, phonons or spin–orbit coupling", "program": "dft", "known_error": "In our tests on 54 crystals with direct gaps over 1.2 eV, it missed the refractive index measured below the gap by 3% on average, while Abbe numbers were about a quarter too high, and absorption near the edge was often only half the measured."}, "notes": ["The onsets share the error of HSE06's gap. In our tests on 150 semiconductors to which it gave 1 to 4 eV, HSE06 missed the measured gap by 0.3 eV on average, and was up to about 1 eV too narrow in ionic ones.", "The remaining notes are on the crystal's structure and ground state.", "The gap in r²SCAN+rVV10 is typically 20 to 30% too narrow, by our tests."], "values": {"refractive_index_at_long_wavelengths": 1.95, "electronic_permittivity": 3.78, "refractive_index_at_589_nm": 2.05, "refractive_index_at_589_nm_by_polarisation": {"across c": 2.06, "along c": 2.02}, "birefringence_at_long_wavelengths": 0.036, "birefringence_at_589_nm": 0.047, "abbe_number": 12, "onset_of_direct_absorption_at_1_per_μm_eV": 3.6, "onset_above_band_gap_eV": 0.17, "onset_of_direct_absorption_at_10_per_μm_eV": 3.85, "direct_absorption_at_589_nm_per_μm": 0, "efficiency_of_an_ideal_solar_cell_0.5_μm_thick_by_direct_absorption_percent": 0.8}, "structure": {"cell": {"a": 6.218, "c": 7.001}, "sites": [["Na", "1a", 0, 0, 0], ["Li", "2f", 0.5, 0, 0.5], ["Ta", "1c", 0, 0, 0.5], ["Se", "4n", 0.2257, 0.2257, 0.307]], "relaxed_in": "r²SCAN+rVV10", "starting_structure": "a calculated one from the Open Quantum Materials Database"}, "ground_state": {"method": "r²SCAN+rVV10", "program": "dft", "energy_above_hull_meV_per_atom": 66, "magnetic_order": "none"}, "notes_on_the_results": {"notes": ["Every transition is moved up by 0.58 eV, which makes the least direct gap 3.60 eV, as in HSE06. The band gap in HSE06 is 3.43 eV, and without phonons nothing is absorbed between the two.", "The transition across r²SCAN+rVV10's least direct gap, at X, is weak: its Kane energy 2|p|²/m is 0.55 eV, as a mean over polarisations (0.83 across c and 0.00 along c). The first transition at that point whose mean Kane energy is 1 eV or more lies 1.06 eV higher.", "Some polarisation reaches 1 per μm at 3.60 eV, and at 3.89 eV all of them do, a spread of 0.29 eV. By axis, it is first reached at 3.60 eV across c and 3.89 eV along c.", "Up to 11 eV, the mean ε₂, smoothed by 0.1 eV, has 5 peaks, of which the lowest in energy and the most prominent are 5.3 at 4.2 eV, 6.4 at 4.9 eV, 5.7 at 7.2 eV and 3.7 at 8.9 eV."]}, "run_times": {"this_property": ["HSE06 single point with band energies (8 atoms, 32 k-points, bands at 2 k-points): 10 s on 16 vCPUs (AMD EPYC).", "r²SCAN+rVV10 single point with independent-particle optics (8 atoms, 64 k-points, 98 bands, k·p interpolation between the k-points): 30 s on 4 vCPUs (AMD EPYC).", "r²SCAN+rVV10 single point with independent-particle optics (8 atoms, 64 k-points, 1 k-point for the optics, 25 empty bands): 15 s on 4 vCPUs (AMD EPYC).", "Together these used 5.7 vCPU-minutes."]}}